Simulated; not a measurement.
{"formula": "KSbO2", "space_group": "C2/c", "property": "Mössbauer parameters", "of": {"nucleus": "121Sb"}, "method": {"name": "r²SCAN", "program": "dft", "known_error": "In our tests its isomer shifts missed 16 measured ones by 0.5 mm/s on average, and its quadrupole couplings missed 83 measured ones of various elements, three of them Sb's, by 10% in the median."}, "notes": ["The parameters are for atoms at rest. Velocities are for the γ ray of 37.13 keV. The coupling is eQVzz, for the ground level's tabulated quadrupole moment Q of −543 mb (Stone, IAEA, INDC(NDS)-0833, 2021).", "The isomer shift is against InSb, from the density at the nucleus by a straight line that is fitted to the measured shifts of 16 sites. In our tests that line put InSb itself at +0.47 mm/s, and not at zero. How well it ranks similar crystals hasn't been tested.", "Spin–orbit coupling is left out, which can move the gradients at and beside Sb. In our tests it moved some heavy elements' by next to nothing, and Bi's in Bi₂Se₃ by over half.", "The remaining notes are on the crystal's structure and ground state.", "The gap in r²SCAN is typically 20 to 30% too narrow, by our tests."], "caution": "The crystal's structure or ground state is in some doubt; see the notes after the results.", "structure": {"cell": {"a": 7.879, "b": 8.325, "c": 5.598, "beta": 124.81}, "sites": [["K", "4e", 0, 0.1345, 0.25], ["Sb", "4e", 0, 0.5978, 0.25], ["O", "8f", 0.1811, 0.4488, 0.219]], "relaxed_in": "r²SCAN", "starting_structure": "a calculated one from the Materials Project"}, "values": {"sites": {"Sb": {"isomer_shift_mm_per_s": -1.32, "quadrupole_coupling_mm_per_s": 16.94, "Vzz_1e21_V_per_m2": -38.6, "asymmetry": 0.58, "Vzz_axis": "along b"}}}, "ground_state": {"method": "r²SCAN", "program": "dft", "energy_above_hull_meV_per_atom": 0, "magnetic_order": "none"}, "notes_on_the_results": {"notes": ["By Löwdin's projections, Sb's valence shell holds 1.58 s and 2.09 p electrons, of which the p orbital along the axis of Vzz holds 0.96 electrons, and the two across it 0.56 each on average. These counts move charge from anions to cations, so they compare only between sites with like neighbours, and to about 0.03 electron. In our tests such counts followed large changes of a gradient, but not always those of about 10%. In a few test crystals an s electron was worth about −19 mm/s of shift, and a p electron +1.", "The remaining notes are on the crystal's structure and ground state.", "Learned potentials relaxed some other structures of this formula and put them higher, and DFT didn't calculate them, so one may still be lower."]}, "run_times": {"this_property": ["r²SCAN single point with electric field gradients (8 atoms, 252 k-points): 11 s on 4 vCPUs (AMD EPYC).", "r²SCAN single point (8 atoms, 252 k-points): 13 s on 4 vCPUs (AMD EPYC).", "Together these used 96 vCPU-seconds."]}}